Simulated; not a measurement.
{"formula": "Cs2La2Ti3O10", "space_group": "Fmm2", "property": "spin–orbit splittings at the band edges", "method": {"name": "r²SCAN with spin–orbit coupling", "program": "dft", "known_error": "In our tests on 11 semiconductors with no atom heavier than tellurium, r²SCAN's split-off energies were typically 5% under the measured ones (in Carrier and Wei, arXiv:cond-mat/0403409), while its gaps are usually too narrow, and its spin splittings have had only one test against measurement (Sakano et al., arXiv:1205.3005)."}, "notes": ["The bands, and so the gap, were made self-consistent with spin–orbit coupling, with no atom moved.", "Coordinates of k are in the reciprocal axes of the conventional cell.", "The remaining notes are on the crystal's structure and ground state.", "The gap in r²SCAN is typically 20 to 30% too narrow, by our tests."], "structure": {"cell": {"a": 5.544, "b": 32.296, "c": 5.546}, "sites": [["Cs", "8c", 0, 0.2044, 0], ["La", "8c", 0, 0.0656, 0.005], ["Ti", "4a", 0, 0, 0.5032], ["Ti", "8c", 0, 0.1275, 0.5011], ["O", "8c", 0, 0.0589, 0.4941], ["O", "8c", 0, 0.1815, 0.4997], ["O", "8d", 0.2479, 0, 0.2423], ["O", "16e", 0.2495, 0.1159, 0.7496]], "relaxed_in": "r²SCAN", "starting_structure": "a guess, made by putting other elements into another crystal's structure, and relaxing or resizing it with learned potentials"}, "values": {"r²SCAN_gap_without_the_coupling_eV": 2.48, "r²SCAN_gap_with_the_coupling_eV": 2.48, "valence_top_at": "zone-boundary point k = (1, 0, 0)", "conduction_bottom_at": "near k = (0, 0.4, 0)", "valence_spin_splitting_meV": 0, "valence_spin_splitting_coefficient_α_eV_Å": "under 0.05", "conduction_spin_splitting_meV": 0, "conduction_spin_splitting_coefficient_α_eV_Å": "under 0.05"}, "ground_state": {"method": "r²SCAN", "program": "dft", "energy_above_hull_meV_per_atom": 3, "magnetic_order": "none"}, "notes_on_the_results": {"notes": ["Without the coupling, neither edge is a threefold level that lies clear of the other bands, so no split-off energy is given.", "Spins at the valence edge: the band's two branches lie within 1 meV of each other. Near the zone-boundary point k = (1, 0, 0) they have no splitting that is linear in k, or one with a coefficient under 0.05 eV Å.", "Spins at the conduction edge: the band's two branches lie within 1 meV of each other. Near Γ they have no splitting that is linear in k, or one with a coefficient under 0.05 eV Å. The fit gives about 0.031, which is too small to be resolved here.", "The remaining notes are on the crystal's structure and ground state.", "The crystal's structure is within 0.1 Å of space group I4/mmm."]}, "run_times": {"this_property": ["r²SCAN+SOC single point with band energies (17 atoms, 40 k-points, with a search for the band edges over many further k-points): 53 s on 16 vCPUs (Intel Xeon)."]}}